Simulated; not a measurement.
{"formula": "Ti8Al", "space_group": "I4/mmm", "property": "magnetic moments under pressure", "method": {"name": "r²SCAN, from cells of slightly less and more volume with the shape and atoms relaxed, at 0 K", "program": "dft", "known_error": "In our tests of r²SCAN on three strongly magnetic metals, the net moment's fall with pressure was within 12% of the measured one in two of them, but three times too small in YFe₂, and in 29 crystals whose d ln m/d ln V was 1 or more, another meta-GGA found no magnetic order in half, and typically differed by a factor of two in the rest."}, "caution": "Some of these results are doubtful; see the notes after them.", "structure": {"cell": {"a": 8.779, "c": 3.995}, "sites": [["Ti", "8h", 0.3337, 0.3337, 0], ["Ti", "8i", 0.334, 0, 0], ["Al", "2a", 0, 0, 0]], "relaxed_in": "r²SCAN", "starting_structure": "a calculated one from the Alexandria database"}, "values": {"log_moment_slope_with_log_volume": null, "hydrostatic_bulk_modulus_GPa": 99.6}, "ground_state": {"method": "r²SCAN", "program": "dft", "energy_above_hull_meV_per_atom": 54, "magnetic_order": "antiferromagnetic", "kind_of_order_is_decided_in_this_method": false}, "notes_on_the_results": {"notes": ["With 2% less and more volume (steps of 0.02 in ln V), and the shape and atoms relaxed, in the same magnetic order, the pressure changes by +2.02 and −1.97 GPa, which is a bulk modulus of 99.6 GPa. Each 1% of volume changes a by 0.32% and c by 0.36%.", "The integral of the spin density's size, which is 0.28 μB per atom, changes by −60.28% when squeezed and by +28.53% when stretched. Those make no single slope, as where the spin state changes. The squeezed side alone gives a d ln m/d ln V of 30.14 and the stretched side 14.27, and neither counts as a result.", "Its elastic constants didn't settle whether the structure is mechanically stable, and these results are for it with its symmetry kept.", "The remaining notes are on the crystal's structure and ground state.", "The magnetic order is undecided, since the lowest states are too close to rank with confidence. DFT often gives a metal weak moments that the real one lacks, so this one's may not be real."]}, "run_times": {"this_property": ["r²SCAN relaxation in a fixed cell, 10 runs (9 atoms, 640 k-points, spin-polarised): from 44 s (1 step) to 97 s (3 steps) on 16 vCPUs (AMD EPYC), summing to 12 min."]}}